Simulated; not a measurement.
{"formula": "VNi6Rh2", "space_group": "C2/m", "property": "relaxed structure and formation energy", "method": {"name": "r²SCAN", "program": "dft", "known_error": "On magnetic metals in our tests, it missed measured formation enthalpies by 0.08 eV per atom and volumes by 2% on average. Its competing phases and elements may have used any of our builds. Put on one zero, their energies agreed within 0.13 meV per atom in nine of ten, but about one magnetic run in fifty ended in another state."}, "notes": ["A learned potential took the relaxation's first steps, and DFT finished it. No distortion of lower symmetry was looked for, except any that an order of spins or orbitals brings, so the crystal may be unstable against one.", "The hull is built from a list of measured and predicted phases of these elements, in the same method. Most of those were relaxed by a learned potential and then loosely by DFT, which in a few left the potential's cell as it was.", "In our tests the cohesive energies of 22 transition metals missed by 0.4 eV per atom on average, and a compound carries its elements' errors in proportion.", "The states at the Fermi level are averaged over about 0.1 eV.", "A label such as Ni1 counts that element's sites, in the structure's order.", "The formation energy is relative to bcc V, ferromagnetic fcc Ni and fcc Rh.", "Our list of phases has no other structure of this formula, so none was compared.", "r²SCAN can give a metal moments that are too large, or that the real one lacks, and can choose the wrong order."], "values": {"formation_energy_eV_per_atom": -0.12, "energy_above_hull_meV_per_atom": 39, "cohesive_energy_eV_per_atom": 4.95, "band_gap_eV": 0.0, "states_at_fermi_level_per_eV_per_atom": 0.82, "unenhanced_sommerfeld_coefficient_mJ_per_K2_per_mol_of_atoms": 1.93, "density_g_per_cm3": 9.73, "volume_Å3_per_atom": 11.54, "magnetic_order": "ferrimagnetic", "kind_of_order_is_decided_in_this_method": true, "net_moment_μB_per_formula_unit": 3.78, "dimensions_of_bonding": 3, "is_polar": false, "nearest_neighbours_Å": {"Ni–Ni": 2.45, "V–Rh": 2.48}, "neighbours": {"V": "4 Rh at 2.48 Å and 8 Ni (2 at 2.56 and 6 at 2.57 Å) [cuboctahedron]", "Ni1": "7 Ni at 2.45 to 2.69 Å, 1 V at 2.56 Å and 4 Rh (2 at 2.57 and 2 at 2.59 Å) [cuboctahedron]", "Ni2": "8 Ni at 2.48 to 2.60 Å, 3 Rh at 2.56 Å and 1 V at 2.57 Å [cuboctahedron]", "Ni3": "8 Ni at 2.45 to 2.51 Å, 2 Rh at 2.55 and 2.56 Å and 2 V at 2.57 Å [cuboctahedron]", "Rh": "2 V at 2.48 Å, 9 Ni at 2.55 to 2.59 Å and 1 Rh at 2.64 Å [cuboctahedron]"}, "shortest_distances_of_other_pairs_Å": {"V–V": 3.53}, "lowest_mixture_of_other_formulas": [{"formula": "Ni", "share_of_atoms": 0.556}, {"formula": "VRh3", "space_group": "P6_3/mmc", "share_of_atoms": 0.296, "formation_energy_eV_per_atom": -0.424, "structure_is_from": "the Materials Project"}, {"formula": "VNi3", "space_group": "I4/mmm", "share_of_atoms": 0.148, "formation_energy_eV_per_atom": -0.223, "structure_is_from": "the Materials Project"}], "energy_above_that_mixture_meV_per_atom": 39}, "structure": {"cell": {"a": 10.917, "b": 3.53, "c": 5.695, "beta": 108.83}, "sites": [["V", "2a", 0, 0, 0], ["Ni", "4i", 0.1169, 0, 0.6769], ["Ni", "4i", 0.2254, 0, 0.3322], ["Ni", "4i", 0.3293, 0, 0.9989], ["Rh", "4i", 0.4452, 0, 0.6758]], "relaxed_in": "r²SCAN", "before_relaxation": {"source": "a calculated one from the Alexandria database", "space_group": "C2/m", "cell": {"a": 10.975, "b": 3.57, "c": 5.765, "beta": 108.64}, "sites": [["V", "2a", 0, 0, 0], ["Ni", "4i", 0.1166, 0, 0.6777], ["Ni", "4i", 0.2248, 0, 0.3317], ["Ni", "4i", 0.3303, 0, 0.9989], ["Rh", "4i", 0.4455, 0, 0.6751]]}}, "notes_on_the_results": {"notes": ["The VRh₃ in the mixture lies 9 meV per atom below a measured form, which is in space group Pm-3m (COD 1523066)."]}, "run_times": {"relaxation_and_ground_state": ["The learned potential PET-OMat, first guess at the structure, which DFT may not use (9 atoms): 12 s on 4 vCPUs (AMD EPYC).", "r²SCAN single point (9 atoms, 108 k-points, spin-polarised): 51 s on 4 vCPUs (AMD EPYC).", "r²SCAN single point (9 atoms, 432 k-points, spin-polarised, light settings): 30 s on 16 vCPUs (AMD EPYC).", "r²SCAN relaxation, 2 runs (spin-polarised, 6 steps): 22 s (9 atoms, 432 k-points) and 74 s (18 atoms, 192 k-points) on 16 vCPUs (AMD EPYC).", "r²SCAN single point (9 atoms, 432 k-points, light settings): 18 s on 4 vCPUs (AMD EPYC).", "r²SCAN single point, 67 runs (spin-polarised): from 9 s (9 atoms, 432 k-points, light settings) to 1.9 min (18 atoms, 486 k-points) on 16 vCPUs (AMD EPYC), summing to 22 min.", "r²SCAN single point with band energies, 2 runs (9 atoms, 972 k-points, bands at 293 k-points, spin-polarised): 32 to 40 s each on 16 vCPUs (AMD EPYC).", "Together these used 6.8 vCPU-hours."]}}